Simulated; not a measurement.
{"material": "Sn(100) on CaTiO₃(100) (orthorhombic perovskite structure)", "family": "metal films on oxides and halides", "design": {"metal": "Sn(100)", "substrate": "CaTiO3(100)"}, "interface": "Sn(100) on CaTiO₃(100) (orthorhombic perovskite structure)", "metal_structure": "β-tin", "model": "A clean film on a clean face, at 0 K. It is strained to a common cell with at least six of its atoms to a layer, and never to a smaller one or a multiple of that, even where the two lattices match, so it usually meets the face at many different sites. The work of adhesion is the work to part them, or twice the metal's surface energy if that is less. The contact angle follows from it by the Young–Dupré equation.", "method": "r²SCAN+rVV10 with PAW at 450 eV, in the DFT code. The learned potential PET-MAD searched for the face's reconstruction and the film's placing, and DFT relaxed the lowest that it found, with the ceramic's lower half held and the film's outer layers rigid. There is no dipole correction. Each material's crystal and surface energy, and an insulator's band edges, were calculated once beforehand, and aren't among this design's timed runs.", "check_against_measurements": {"summary": "The work of adhesion was compared with published wetting, mostly read at second hand (Harding 1970, Ogino 1973, Li 1992, Gladkikh 2015, and others). Nearly all is of liquid drops, whose works were divided by 0.78, the median ratio of the liquids' measured tensions to the calculated surface energies. On 46 pairs, changes were 0.73 J/m² off, against 0.84 for predicting none, but changes of substrate alone were no better than predicting none, and Fe, Co and Ni on silica came out about 1 J/m² too low. So the least change is supported only for a change of metal. A single contact angle, fitted to all pairs, does better, at 0.60. Pairs that reacted in the laboratory were left out, though some are allowed here, such as Ti on MgO. The angle was not scored, and the height and the barrier are unchecked. Three pairs that were found later, on Y₂O₃ and BaTiO₃, were missed by 0.4 to 0.6 J/m², and leave those figures nearly as they are. Only 16 of the listed crystals were compared, so the rest are unchecked, as are films of Sb, Bi and compounds.", "properties": {"work of adhesion": {"bar": "missed, with an error in a change of 0.73 J/m² where at most 0.45 was allowed, and 73% of signs right where 80% were needed", "least_change_taken_as_resolved": "0.8 J/m²"}}, "failed": {"a work of adhesion's change between two substrates": "an error in a change of 0.68 J/m², against a bar of 0.45 and 0.60 for predicting no change"}}, "known_limit": "The work to part is the strained film's, while the metal's surface energy is the unstrained one. The contact angle, the cap on the work of adhesion and any interface energy therefore mix the two, and may be biased where the strain changes the film's area by over 5%, as it does in this cell. The size of that bias wasn't calculated.", "warnings": ["To fit the cell, the film is strained by over 7% in one direction, far more than a thick film would hold. The work to part is that strained film's, while the metal's surface energy, which sets the contact angle and caps the work of adhesion, is the unstrained one.", "A barrier below about 1 eV may be no barrier at all, since r²SCAN's Fermi level stops near its own conduction edge, which lies up to 0.8 eV below HSE06's.", "There is no Hubbard U, and no spin unless the metal is a magnet, so electrons that pass to the oxide's cations are poorly described."], "work_of_adhesion_J_per_m2": 0.7, "work_to_part_J_per_m2": 0.7, "work_to_part_before_sides_relax_J_per_m2": 0.99, "work_to_part_by_PET_MAD_J_per_m2": 0.32, "given_back_as_sides_relax_J_per_m2": {"film": 0.08, "ceramic": 0.21}, "contact_angle_degrees": 80, "metal_surface_energy_J_per_m2": 0.59, "ceramic_surface_energy_mean_of_both_faces_J_per_m2": 1.37, "first_layer_above_highest_ceramic_atom_angstrom": 2.21, "first_layer_to_nearest_ceramic_atom": {"Sn–O": {"least_angstrom": 2.19, "mean_angstrom": 3.01, "film_atoms": 14, "film_atoms_near_the_least": 4, "near_means_within_angstrom": 0.35}, "Sn–Ca": {"least_angstrom": 3.38, "mean_angstrom": 3.68, "film_atoms": 14, "film_atoms_near_the_least": 7, "near_means_within_angstrom": 0.35}, "Sn–Ti": {"least_angstrom": 3.38, "mean_angstrom": 3.78, "film_atoms": 14, "film_atoms_near_the_least": 8, "near_means_within_angstrom": 0.35}}, "in_the_top_angstrom_of_a_cell_of_the_bare_face": "4 O, 1 Ca and 2 Ti", "area_angstrom2": 122.1, "film_principal_strains": [0.0334, -0.0881], "angle_as_laid_between_film_shortest_in_plane_bond_and_face_shortest_repeat_degrees": 16.9, "k_mesh": [5, 1, 1], "electron_barrier_with_HSE06_edges_eV": 0.18, "ceramic_HSE06_gap_on_its_mesh_eV": 3.94, "barrier_range_over_the_middle_atoms_eV": 0.62, "barrier_definition": "The bulk's HSE06 conduction edge, lined up on the electrostatic potential at the slab's middle atoms, less the slab's r²SCAN+rVV10 Fermi level. The range is the span of those atoms' line-ups. That span is between single sites of a thin, relaxed slab, and isn't the mean's error. In 173 test designs the innermost atoms alone moved the mean by at most about 0.25 eV.", "bulk_HSE06_and_r2SCAN_edges_seconds_on_16_CPUs": 83, "crystals": ["CaTiO₃ is indexed in Pnma, with a = 5.435 Å, b = 7.608 Å, c = 5.350 Å, as DFT relaxed it. It started from the Crystallography Open Database's entry 1567488, which PET-MAD relaxed first."], "structure_relaxed_by_PET_MAD": {"cell_angstrom": [[0.0, 5.35, 0.0], [-22.823, 0.0, 0.0], [0.0, 0.0, 32.535]], "elements": ["O", "O", "O", "O", "O", "O", "Ca", "Ca", "Ca", "O", "O", "O", "Ti", "Ti", "Ti", "Ti", "Ti", "Ti", "O", "O", "O", "Ca", "Ca", "Ca", "O", "O", "O", "O", "O", "O", "O", "O", "O", "O", "O", "O", "Ca", "Ca", "Ca", "O", "O", "O", "Ti", "Ti", "Ti", "Ti", "Ti", "Ti", "O", "O", "O", "Ca", "Ca", "Ca", "O", "O", "O", "O", "O", "O", "O", "O", "O", "O", "O", "O", "Ca", "Ca", "Ca", "O", "O", "O", "Ti", "Ti", "Ti", "Ti", "Ti", "Ti", "O", "O", "O", "Ca", "Ca", "Ca", "O", "O", "O", "O", "O", "O", "O", "O", "O", "O", "O", "O", "Ca", "Ca", "Ca", "O", "O", "O", "Ti", "Ti", "Ti", "Ti", "Ti", "Ti", "O", "O", "O", "Ca", "Ca", "Ca", "O", "O", "O", "O", "O", "O", "Sn", "Sn", "Sn", "Sn", "Sn", "Sn", "Sn", "Sn", "Sn", "Sn", "Sn", "Sn", "Sn", "Sn", "Sn", "Sn", "Sn", "Sn", "Sn", "Sn", "Sn", "Sn", "Sn", "Sn", "Sn", "Sn", "Sn", "Sn", "Sn", "Sn", "Sn", "Sn", "Sn", "Sn", "Sn", "Sn", "Sn", "Sn", "Sn", "Sn", "Sn", "Sn", "Sn", "Sn", "Sn", "Sn", "Sn", "Sn", "Sn", "Sn", "Sn", "Sn", "Sn", "Sn", "Sn", "Sn"], "positions_angstrom": [[-3.908, 1.726, 5.5], [-11.515, 1.726, 5.5], [-19.123, 1.726, 5.5], [-7.503, 1.726, 5.5], [-15.111, 1.726, 5.5], [-22.719, 1.726, 5.5], [-1.901, 2.681, 6.242], [-9.509, 2.681, 6.242], [-17.117, 2.681, 6.242], [-5.705, 4.988, 6.15], [-13.313, 4.988, 6.15], [-20.921, 4.988, 6.15], [-22.739, 0.257, 6.456], [-7.523, 0.257, 6.456], [-15.131, 0.257, 6.456], [-3.887, 0.257, 6.456], [-11.495, 0.257, 6.456], [-19.103, 0.257, 6.456], [-1.902, 0.121, 6.401], [-9.509, 0.121, 6.401], [-17.117, 0.121, 6.401], [-5.705, 2.774, 6.592], [-13.313, 2.774, 6.592], [-20.921, 2.774, 6.592], [-3.572, 3.74, 7.515], [-11.18, 3.74, 7.515], [-18.788, 3.74, 7.515], [-0.231, 3.74, 7.515], [-7.838, 3.74, 7.515], [-15.446, 3.74, 7.515], [-4.096, 1.06, 8.074], [-11.704, 1.06, 8.074], [-19.312, 1.06, 8.074], [-7.314, 1.06, 8.074], [-14.922, 1.06, 8.074], [-22.53, 1.06, 8.074], [-1.902, 5.338, 8.905], [-9.51, 5.338, 8.905], [-17.118, 5.338, 8.905], [-5.706, 3.09, 9.055], [-13.313, 3.09, 9.055], [-20.921, 3.09, 9.055], [-0.005, 2.808, 9.106], [-7.613, 2.808, 9.106], [-15.221, 2.808, 9.106], [-3.799, 2.808, 9.106], [-11.406, 2.808, 9.106], [-19.014, 2.808, 9.106], [-1.902, 2.283, 9.19], [-9.509, 2.283, 9.19], [-17.117, 2.283, 9.19], [-5.706, 0.095, 9.478], [-13.313, 0.095, 9.478], [-20.921, 0.095, 9.478], [-3.496, 4.233, 10.292], [-11.104, 4.233, 10.292], [-18.712, 4.233, 10.292], [-0.308, 4.233, 10.292], [-7.916, 4.233, 10.292], [-15.524, 4.233, 10.292], [-4.077, 1.566, 10.835], [-11.702, 1.541, 10.807], [-19.306, 1.554, 10.806], [-7.319, 1.541, 10.804], [-14.943, 1.566, 10.834], [-22.536, 1.554, 10.803], [-1.924, 2.733, 11.538], [-9.513, 2.749, 11.558], [-17.098, 2.733, 11.54], [-5.673, 4.946, 11.816], [-13.348, 4.944, 11.817], [-20.922, 4.948, 11.843], [-22.84, 0.096, 11.907], [-7.609, 0.106, 11.966], [-15.184, 0.099, 11.939], [-3.839, 0.098, 11.94], [-11.414, 0.104, 11.969], [-19.006, 0.095, 11.91], [-1.892, 0.379, 12.027], [-9.51, 0.39, 12.084], [-17.126, 0.378, 12.029], [-5.752, 2.671, 12.111], [-13.269, 2.669, 12.118], [-20.921, 2.673, 12.072], [-3.468, 3.689, 13.011], [-11.165, 3.679, 12.941], [-18.7, 3.679, 12.99], [-0.32, 3.678, 12.986], [-7.858, 3.679, 12.936], [-15.55, 3.688, 13.015], [-4.03, 0.975, 13.625], [-11.728, 0.998, 13.576], [-19.26, 0.976, 13.587], [-7.298, 0.998, 13.576], [-14.99, 0.978, 13.626], [-22.589, 0.978, 13.586], [-1.886, -0.017, 14.454], [-9.508, 0.067, 14.532], [-17.138, -0.019, 14.453], [-5.658, 2.898, 14.558], [-13.363, 2.904, 14.57], [-20.924, 2.855, 14.472], [-0.077, 2.745, 14.505], [-7.681, 2.857, 14.56], [-15.282, 2.774, 14.538], [-3.741, 2.775, 14.534], [-11.34, 2.858, 14.568], [-18.946, 2.747, 14.511], [-1.878, 2.206, 14.836], [-9.51, 2.3, 14.743], [-17.149, 2.205, 14.838], [-5.704, -0.042, 15.017], [-13.318, -0.044, 15.018], [-20.925, -0.118, 14.81], [-3.552, 4.22, 15.71], [-11.272, 4.304, 15.566], [-18.916, 4.214, 15.667], [-0.112, 4.214, 15.662], [-7.74, 4.301, 15.563], [-15.485, 4.217, 15.717], [-22.709, 4.139, 17.807], [-26.012, 4.132, 17.835], [-29.232, 4.105, 18.342], [-32.41, 4.124, 18.246], [-35.571, 4.12, 18.354], [-38.746, 4.135, 17.83], [-42.039, 4.138, 17.812], [-24.273, 1.477, 18.088], [-27.547, 1.458, 17.992], [-30.728, 1.432, 17.867], [-33.952, 1.449, 17.855], [-37.134, 1.466, 17.979], [-40.414, 1.476, 18.087], [-43.761, 1.49, 17.809], [-20.953, 1.48, 20.751], [-24.223, 1.49, 20.993], [-27.474, 1.495, 20.954], [-30.751, 1.5, 20.96], [-34.012, 1.5, 20.951], [-37.283, 1.488, 20.944], [-40.544, 1.487, 20.992], [-22.395, 4.159, 21.195], [-25.672, 4.166, 21.195], [-28.899, 4.176, 21.215], [-32.2, 4.176, 21.194], [-35.455, 4.175, 21.23], [-38.73, 4.162, 21.199], [-41.988, 4.161, 21.192], [-23.044, 4.165, 24.102], [-26.305, 4.165, 24.102], [-29.566, 4.165, 24.102], [-32.826, 4.165, 24.102], [-36.086, 4.165, 24.102], [-39.347, 4.165, 24.102], [-42.607, 4.165, 24.102], [-23.86, 1.49, 24.102], [-27.12, 1.49, 24.102], [-30.381, 1.49, 24.102], [-33.641, 1.49, 24.102], [-36.902, 1.49, 24.102], [-40.162, 1.49, 24.102], [-43.423, 1.49, 24.102], [-21.414, 1.49, 27.035], [-24.675, 1.49, 27.035], [-27.935, 1.49, 27.035], [-31.196, 1.49, 27.035], [-34.456, 1.49, 27.035], [-37.717, 1.49, 27.035], [-40.977, 1.49, 27.035], [-22.23, 4.165, 27.035], [-25.49, 4.165, 27.035], [-28.75, 4.165, 27.035], [-32.011, 4.165, 27.035], [-35.271, 4.165, 27.035], [-38.532, 4.165, 27.035], [-41.792, 4.165, 27.035]]}, "structure_relaxed_by_DFT": {"cell_angstrom": [[0.0, 5.35, 0.0], [-22.823, 0.0, 0.0], [0.0, 0.0, 32.535]], "elements": ["O", "O", "O", "O", "O", "O", "Ca", "Ca", "Ca", "O", "O", "O", "Ti", "Ti", "Ti", "Ti", "Ti", "Ti", "O", "O", "O", "Ca", "Ca", "Ca", "O", "O", "O", "O", "O", "O", "O", "O", "O", "O", "O", "O", "Ca", "Ca", "Ca", "O", "O", "O", "Ti", "Ti", "Ti", "Ti", "Ti", "Ti", "O", "O", "O", "Ca", "Ca", "Ca", "O", "O", "O", "O", "O", "O", "O", "O", "O", "O", "O", "O", "Ca", "Ca", "Ca", "O", "O", "O", "Ti", "Ti", "Ti", "Ti", "Ti", "Ti", "O", "O", "O", "Ca", "Ca", "Ca", "O", "O", "O", "O", "O", "O", "O", "O", "O", "O", "O", "O", "Ca", "Ca", "Ca", "O", "O", "O", "Ti", "Ti", "Ti", "Ti", "Ti", "Ti", "O", "O", "O", "Ca", "Ca", "Ca", "O", "O", "O", "O", "O", "O", "Sn", "Sn", "Sn", "Sn", "Sn", "Sn", "Sn", "Sn", "Sn", "Sn", "Sn", "Sn", "Sn", "Sn", "Sn", "Sn", "Sn", "Sn", "Sn", "Sn", "Sn", "Sn", "Sn", "Sn", "Sn", "Sn", "Sn", "Sn", "Sn", "Sn", "Sn", "Sn", "Sn", "Sn", "Sn", "Sn", "Sn", "Sn", "Sn", "Sn", "Sn", "Sn", "Sn", "Sn", "Sn", "Sn", "Sn", "Sn", "Sn", "Sn", "Sn", "Sn", "Sn", "Sn", "Sn", "Sn"], "positions_angstrom": [[-3.908, 1.726, 5.5], [-11.515, 1.726, 5.5], [-19.123, 1.726, 5.5], [-7.503, 1.726, 5.5], [-15.111, 1.726, 5.5], [-22.719, 1.726, 5.5], [-1.901, 2.681, 6.242], [-9.509, 2.681, 6.242], [-17.117, 2.681, 6.242], [-5.705, 4.988, 6.15], [-13.313, 4.988, 6.15], [-20.921, 4.988, 6.15], [-22.739, 0.257, 6.456], [-7.523, 0.257, 6.456], [-15.131, 0.257, 6.456], [-3.887, 0.257, 6.456], [-11.495, 0.257, 6.456], [-19.103, 0.257, 6.456], [-1.902, 0.121, 6.401], [-9.509, 0.121, 6.401], [-17.117, 0.121, 6.401], [-5.705, 2.774, 6.592], [-13.313, 2.774, 6.592], [-20.921, 2.774, 6.592], [-3.572, 3.74, 7.515], [-11.18, 3.74, 7.515], [-18.788, 3.74, 7.515], [-0.231, 3.74, 7.515], [-7.838, 3.74, 7.515], [-15.446, 3.74, 7.515], [-4.096, 1.06, 8.074], [-11.704, 1.06, 8.074], [-19.312, 1.06, 8.074], [-7.314, 1.06, 8.074], [-14.922, 1.06, 8.074], [-22.53, 1.06, 8.074], [-1.902, 5.338, 8.905], [-9.51, 5.338, 8.905], [-17.118, 5.338, 8.905], [-5.706, 3.09, 9.055], [-13.313, 3.09, 9.055], [-20.921, 3.09, 9.055], [-0.005, 2.808, 9.106], [-7.613, 2.808, 9.106], [-15.221, 2.808, 9.106], [-3.799, 2.808, 9.106], [-11.406, 2.808, 9.106], [-19.014, 2.808, 9.106], [-1.902, 2.283, 9.19], [-9.509, 2.283, 9.19], [-17.117, 2.283, 9.19], [-5.706, 0.095, 9.478], [-13.313, 0.095, 9.478], [-20.921, 0.095, 9.478], [-3.496, 4.233, 10.292], [-11.104, 4.233, 10.292], [-18.712, 4.233, 10.292], [-0.308, 4.233, 10.292], [-7.916, 4.233, 10.292], [-15.524, 4.233, 10.292], [-4.092, 1.571, 10.8], [-11.711, 1.551, 10.773], [-19.31, 1.561, 10.775], [-7.311, 1.55, 10.772], [-14.93, 1.571, 10.803], [-22.535, 1.561, 10.775], [-1.936, 2.736, 11.543], [-9.513, 2.751, 11.572], [-17.084, 2.737, 11.546], [-5.685, 4.946, 11.797], [-13.338, 4.946, 11.798], [-20.924, 4.966, 11.84], [-22.844, 0.101, 11.903], [-7.603, 0.105, 11.96], [-15.182, 0.106, 11.948], [-3.84, 0.106, 11.944], [-11.422, 0.106, 11.963], [-19.003, 0.102, 11.905], [-1.904, 0.403, 11.999], [-9.512, 0.406, 12.044], [-17.12, 0.403, 12.003], [-5.75, 2.672, 12.12], [-13.275, 2.671, 12.126], [-20.922, 2.685, 12.045], [-3.477, 3.716, 12.997], [-11.156, 3.707, 12.925], [-18.691, 3.701, 12.96], [-0.334, 3.7, 12.957], [-7.87, 3.707, 12.925], [-15.546, 3.717, 13.004], [-4.059, 1.0, 13.598], [-11.732, 1.019, 13.552], [-19.256, 0.988, 13.578], [-7.295, 1.016, 13.553], [-14.965, 1.0, 13.602], [-22.598, 0.987, 13.576], [-1.897, -0.013, 14.422], [-9.508, 0.062, 14.476], [-17.134, -0.014, 14.424], [-5.673, 2.94, 14.524], [-13.353, 2.947, 14.532], [-20.928, 2.885, 14.396], [-0.077, 2.76, 14.475], [-7.681, 2.859, 14.56], [-15.277, 2.797, 14.552], [-3.749, 2.798, 14.541], [-11.343, 2.862, 14.564], [-18.949, 2.761, 14.479], [-1.89, 2.221, 14.776], [-9.513, 2.308, 14.665], [-17.138, 2.22, 14.775], [-5.714, -0.048, 14.972], [-13.309, -0.045, 14.976], [-20.929, -0.139, 14.744], [-3.553, 4.245, 15.68], [-11.253, 4.32, 15.545], [-18.924, 4.218, 15.628], [-0.119, 4.224, 15.621], [-7.762, 4.314, 15.547], [-15.494, 4.237, 15.696], [-22.737, 4.193, 17.802], [-26.019, 4.21, 17.866], [-29.269, 4.183, 18.299], [-32.456, 4.188, 18.219], [-35.643, 4.178, 18.302], [-38.832, 4.199, 17.858], [-42.127, 4.189, 17.806], [-24.244, 1.527, 17.96], [-27.484, 1.553, 17.78], [-30.706, 1.522, 17.671], [-33.965, 1.527, 17.666], [-37.202, 1.545, 17.766], [-40.45, 1.522, 17.955], [-43.757, 1.546, 17.67], [-20.954, 1.491, 20.63], [-24.222, 1.498, 20.897], [-27.481, 1.501, 20.773], [-30.77, 1.51, 20.749], [-34.016, 1.508, 20.738], [-37.282, 1.497, 20.766], [-40.544, 1.494, 20.891], [-22.329, 4.167, 21.096], [-25.629, 4.174, 21.086], [-28.852, 4.178, 21.152], [-32.166, 4.186, 21.131], [-35.406, 4.18, 21.161], [-38.7, 4.172, 21.093], [-41.95, 4.168, 21.086], [-23.023, 4.169, 24.013], [-26.284, 4.169, 24.013], [-29.544, 4.169, 24.013], [-32.805, 4.169, 24.013], [-36.065, 4.169, 24.013], [-39.326, 4.169, 24.013], [-42.586, 4.169, 24.013], [-23.839, 1.494, 24.013], [-27.099, 1.494, 24.013], [-30.36, 1.494, 24.013], [-33.62, 1.494, 24.013], [-36.88, 1.494, 24.013], [-40.141, 1.494, 24.013], [-43.402, 1.494, 24.013], [-21.393, 1.494, 26.947], [-24.654, 1.494, 26.947], [-27.914, 1.494, 26.947], [-31.175, 1.494, 26.947], [-34.435, 1.494, 26.947], [-37.696, 1.494, 26.947], [-40.956, 1.494, 26.947], [-22.208, 4.169, 26.947], [-25.469, 4.169, 26.947], [-28.729, 4.169, 26.947], [-31.99, 4.169, 26.947], [-35.25, 4.169, 26.947], [-38.511, 4.169, 26.947], [-41.771, 4.169, 26.947]]}, "run_times": ["search of a film's placings with PET-MAD (176 atoms): 103 s on 16 vCPUs (Intel Xeon).", "r²SCAN+rVV10 relaxation of a slab, 5 runs (56 to 176 atoms): 32 to 757 s each on 16 vCPUs (AMD EPYC, Intel Xeon).", "r²SCAN+rVV10 levels of a slab (176 atoms): 179 s on 16 vCPUs (AMD EPYC)."]}